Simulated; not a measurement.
{"property": "formation energy and charge levels of a defect in a 2D semiconductor or insulator", "host": "monolayer MoTe₂ (2H)", "formula": "MoTe2", "defect": "Pt on a site of Mo beside a vacancy on a site of Te", "symbol": "Pt_Mo–v_Te", "series": ["Atoms on a site of Mo, beside a vacancy on a site of Te, in monolayer MoTe₂, with what is put in changing", "Monolayers with Pt on the site of a cation beside a vacancy on the site of an anion, with the host changing"], "method": "Plane-wave PAW DFT in our DFT code, on a free-standing monolayer that repeats only in its plane, with no symmetry and no vibrations. r²SCAN+rVV10 made 119 rough relaxations in a cell of 36 sites at one k-point, from different sites, remade bonds, random moves and net spins, and from the lowest neutral shapes among 120 relaxations in a learned potential. The search had no starts from the learned potential PET-MAD. In 3,051 other cases its starts gave a neutral form over 0.1 eV (4% of a typical gap) below the other first starts' in 1.0%, and such a form of another defect in 2.4%. That test covered only neutral states. r²SCAN+rVV10 relaxed the lowest few at each charge in the main cell of 108 sites at Γ, and HSE06, which has no dispersion here, relaxed the lowest few of those, and each charge's shape at the next. r²SCAN+rVV10 also tried HSE06's lowest. rev-vdW-DF2 relaxed only r²SCAN+rVV10's lowest, or failing that HSE06's. Each of these three functionals has its own lattice, which is held. Forces were brought under 0.025 eV/Å. The charges from −2 to +2 were tried. The screened hybrid is a single point on HSE06's structure. It is r²SCAN with a share of exact exchange that follows the sheet's calculated screening, from 5% at short range to 100% at long range. Spin–orbit coupling is only in the values that name it, which are single points with any moment along the normal. Each listed charge's lowest state in the main cell was tested by our DFT code's search for lower electronic states. A charged cell is corrected to a lone defect by our own form of the dielectric-slab correction (after Komsa and others, Phys. Rev. X 4, 031044), with r²SCAN+rVV10's static polarisabilities and the far atoms' potentials.", "lab_check_and_known_error": "This kind missed its lab check for levels, sites and ionisation energies, and passed it for the type of doping. The levels were measured by tunnelling in Mo and W dichalcogenides on substrates, while these sheets are free, and are themselves uncertain by 0.1 to 0.35 eV. With spin–orbit shifts added, HSE06's one-electron levels missed 21 measured depths by 0.30 eV on average (14% of the gap, against a mark of 10%), mostly by being shallower, and ordered 87% of clearly different pairs rightly. Its charge transition levels missed 12 by 0.29 eV (15%), the screened hybrid's by 0.27 (14%), and both ordered only 55% rightly. HSE06 had the measured type of doping in 24 of 26 cases, and the site, shape or spin in 10 of 14, some of them measured on thicker crystals, and two hosts' ionisation energies missed by 3% on average. Before doubtful measurements were set aside those were 25 of 29, 10 of 15 and, for three hosts, 6%. No formation energy was checked against a measurement. In r²SCAN+rVV10, and mostly in Mo and W dichalcogenides, a cell about twice as large moved formation energies and levels by 0.02 eV on average (under 1% of the mean energy or gap), though a shallow carrier's can move by 0.2. In that functional VASP repeated 49 formation energies to 0.02 eV on average (0.7% of their mean size), and 99 levels to under 0.01 eV (0.3% of the gap). In 59 cases from across this kind, a search with three times the starts found an HSE06 state that was over 0.1 eV lower (4% of a typical gap) at 10 of 195 charges, by up to 0.85 eV, though at none in a Mo or W dichalcogenide.", "definitions": "A defect counts as named while its guests stay near their sites and no other atom leaves its own by most of a bond. Other defects of the same atoms, such as swaps, weren't searched in full. Charge transition levels are thermodynamic, between the lowest shapes and spins found at each charge, and include the weakly screened energy of charging a sheet in vacuum. Of the band gaps, only the screened hybrid's and G₀W₀'s have that energy too, so a level just beyond another method's edge (a negative depth) can be inside a free sheet's gap. The screened hybrid's depths can be a few tenths of an eV too large, as its gap is mostly wider than G₀W₀'s and lacks spin–orbit coupling. A substrate or a dielectric would narrow the gap, and make donors and acceptors shallower. A carrier spreads over the cell if its mean weight on the outer half of the atoms is over 60% of that on all. A charge that is only such a carrier isn't counted, and a method that doesn't hold a charge has no value for its levels. A defect that is positive at mid-gap acts as a donor, and one that is negative as an acceptor, while a neutral one may still be a deep trap. There two charges are given where a level lies within 0.1 eV, and a neutral defect's spread carrier counts as given up. The screening length is 2π times the in-plane polarisability. One-electron levels are Kohn–Sham eigenvalues above that method's valence band, aligned by the far atoms with no charge correction. They're among the ten bands on either side of the last filled one, less those that spread over the cell. Without spin or spin–orbit coupling each holds two electrons. HSE06's solid reservoirs have r²SCAN+rVV10's cells, which are scaled to its own minimum unless they hold layers, chains or molecules. In a limit that is rich in one of the host's elements, the monolayer sets the other's, and no further compound is considered. A method in which the monolayer is unstable against its elements has no such limits. Heights count from the bent sheet, and nearest atoms are in Å from the defect's middle, with z along the normal. Moments are Hirshfeld's. A small v is a vacancy.", "notes": ["HSE06 suits metals poorly, so its formation energies that rest on metallic Pt are less sure, though the levels don't rest on that. In HSE06, r²SCAN+rVV10 and rev-vdW-DF2 that metal has a cohesion of about 4.9, 6.1 and 5.9 eV an atom.", "Pt_Mo–v_Te(0) has another spin within 0.05 eV in HSE06, so its spin is undecided.", "Pt_Mo–v_Te(-1) has another spin within 0.05 eV in HSE06, so its spin is undecided.", "Pt_Mo–v_Te(-1) has opposed moments in HSE06, which favours them, so it may be a broken-symmetry stand-in for the true spin state. Its largest moment is 1.3 μB there, and 1.1 in r²SCAN+rVV10.", "Pt_Mo–v_Te(-2) has another spin within 0.05 eV in HSE06, so its spin is undecided.", "Pt_Mo–v_Te(-2) has opposed moments in HSE06, which favours them, so it may be a broken-symmetry stand-in for the true spin state. Its largest moment is 1.4 μB there, and 1.1 in r²SCAN+rVV10.", "Pt_Mo–v_Te(-2) ended with other moments in rev-vdW-DF2 than it started with."], "host_values": {"lattice_constants_Å": {"HSE06": [3.512], "r²SCAN+rVV10": [3.54], "rev-vdW-DF2": [3.538]}, "bonds_in_HSE06_Å": {"Mo–Te": [2.7]}, "band_gap_eV": {"HSE06": 1.57, "screened hybrid": 1.9, "r²SCAN+rVV10": 1.17, "rev-vdW-DF2": 1.11, "r²SCAN+rVV10 with spin–orbit coupling": 1.04, "G₀W₀ from r²SCAN, on HSE06's structure": 1.67}, "valence_band_from_the_vacuum_eV": {"HSE06": -5.22, "screened hybrid": -5.4, "r²SCAN+rVV10": -5.08, "rev-vdW-DF2": -5.08, "r²SCAN+rVV10 with spin–orbit coupling": -4.95}, "static_screening_length_in_r²SCAN+rVV10_Å": 67.6, "carriers_trapped_by_the_perfect_sheet": {"about": "In the same cells and methods, the sheet with no defect was searched for a pair of holes or of electrons that traps itself, from joined atoms and broken bonds, and in HSE06 for a single carrier, from a few distortions. A positive depth means that they are lower trapped than in the band, and a negative one that the state is metastable. No barrier to trapping was calculated, and none of this was checked against a measurement.", "states": [{"carriers": "an electron", "structure_in_HSE06": "No bond is made or broken. The largest moment is 0.78 μB, on Mo.", "transition": "(0/-1)", "below_the_conduction_band_eV": {"HSE06": -0.06, "screened hybrid": 0.02}}, {"carriers": "two electrons", "structure_in_HSE06": "No bond is made or broken. The largest moment is 0.80 μB, on Mo.", "transition": "(0/-2)", "below_the_conduction_band_eV": {"HSE06": -0.33, "screened hybrid": -0.24}}]}, "formation_energy_eV_per_formula_unit": {"HSE06": -1.0, "r²SCAN+rVV10": -0.66, "rev-vdW-DF2": -0.53}}, "formation_energy_when_neutral_eV": {"from fcc Pt, bcc Mo and solid Te (P3_121)": {"HSE06": 2.49, "r²SCAN+rVV10": 2.76, "rev-vdW-DF2": 2.84}, "on the two limits": "They are lower bounds, since a guest's own compounds with the host's elements may form first, which can raise them by several eV.", "Mo-rich, with Pt from fcc Pt": {"HSE06": 1.99, "r²SCAN+rVV10": 2.43, "rev-vdW-DF2": 2.57}, "Te-rich, with Pt from fcc Pt": {"HSE06": 1.49, "r²SCAN+rVV10": 2.1, "rev-vdW-DF2": 2.31}}, "energy_to_part_it_into_its_two_neutral_defects_eV": {"HSE06": 1.84, "r²SCAN+rVV10": 1.86, "rev-vdW-DF2": 1.71}, "charge_with_the_Fermi_level_at_mid_gap": {"HSE06": "0", "screened hybrid": "0", "r²SCAN+rVV10": "0", "rev-vdW-DF2": "0"}, "charges_stable_within_the_gap": {"HSE06": [1, 0, -1], "screened hybrid": [1, 0, -1]}, "charge_transition_levels": [{"transition": "(+2/+1)", "from_the_vacuum_eV": {"HSE06": -5.5, "screened hybrid": -5.44, "r²SCAN+rVV10": -5.49, "rev-vdW-DF2": -5.46, "r²SCAN+rVV10 with spin–orbit coupling": -5.46}, "above_the_valence_band_eV": {"HSE06": -0.28, "screened hybrid": -0.04, "r²SCAN+rVV10": -0.41, "rev-vdW-DF2": -0.38, "r²SCAN+rVV10 with spin–orbit coupling": -0.52}, "below_the_conduction_band_eV": {"HSE06": 1.85, "screened hybrid": 1.95, "r²SCAN+rVV10": 1.59, "rev-vdW-DF2": 1.49, "r²SCAN+rVV10 with spin–orbit coupling": 1.55}}, {"transition": "(+1/0)", "from_the_vacuum_eV": {"HSE06": -4.9, "screened hybrid": -4.81, "r²SCAN+rVV10": -4.85, "rev-vdW-DF2": -4.77, "r²SCAN+rVV10 with spin–orbit coupling": -4.82}, "above_the_valence_band_eV": {"HSE06": 0.32, "screened hybrid": 0.58, "r²SCAN+rVV10": 0.22, "rev-vdW-DF2": 0.31, "r²SCAN+rVV10 with spin–orbit coupling": 0.12}, "below_the_conduction_band_eV": {"HSE06": 1.25, "screened hybrid": 1.32, "r²SCAN+rVV10": 0.95, "rev-vdW-DF2": 0.8, "r²SCAN+rVV10 with spin–orbit coupling": 0.92}}, {"transition": "(0/-1)", "from_the_vacuum_eV": {"HSE06": -4.3, "screened hybrid": -4.33, "r²SCAN+rVV10": -4.33, "rev-vdW-DF2": -4.34, "r²SCAN+rVV10 with spin–orbit coupling": -4.32}, "above_the_valence_band_eV": {"HSE06": 0.91, "screened hybrid": 1.07, "r²SCAN+rVV10": 0.74, "rev-vdW-DF2": 0.74, "r²SCAN+rVV10 with spin–orbit coupling": 0.63}, "below_the_conduction_band_eV": {"HSE06": 0.65, "screened hybrid": 0.84, "r²SCAN+rVV10": 0.43, "rev-vdW-DF2": 0.37, "r²SCAN+rVV10 with spin–orbit coupling": 0.41}}, {"transition": "(-1/-2)", "from_the_vacuum_eV": {"HSE06": -3.48, "screened hybrid": -3.44, "r²SCAN+rVV10": -3.48, "rev-vdW-DF2": -3.63, "r²SCAN+rVV10 with spin–orbit coupling": -3.47}, "above_the_valence_band_eV": {"HSE06": 1.74, "screened hybrid": 1.96, "r²SCAN+rVV10": 1.6, "rev-vdW-DF2": 1.45, "r²SCAN+rVV10 with spin–orbit coupling": 1.48}, "below_the_conduction_band_eV": {"HSE06": -0.17, "screened hybrid": -0.05, "r²SCAN+rVV10": -0.42, "rev-vdW-DF2": -0.34, "r²SCAN+rVV10 with spin–orbit coupling": -0.44}, "notes_on_the_results": {"caution": ["In HSE06 and the screened hybrid the perfect sheet's own level for trapped electrons is deeper than this one or within 0.2 eV of it, so in this step the defect holds them little better, if at all."]}}], "agreement_of_the_methods": "HSE06, r²SCAN+rVV10 and rev-vdW-DF2 agree on the sign of the formation energy from the elements, and span 0.35 eV, or 12% of the largest. HSE06, screened hybrid, r²SCAN+rVV10 and rev-vdW-DF2 agree on its charge at mid-gap. From the vacuum, the 4 functionals' (+2/+1) levels span 0.06 eV, or 4% of HSE06's gap. From the vacuum, the 4 functionals' (+1/0) levels span 0.13 eV, or 8% of HSE06's gap. From the vacuum, the 4 functionals' (0/-1) levels span 0.04 eV, or 3% of HSE06's gap. From the vacuum, the 4 functionals' (-1/-2) levels span 0.19 eV, or 12% of HSE06's gap.", "states": [{"charge": 2, "method": "HSE06", "net_spin_μB": 0, "structure": "One Te lies 1.79 Å inwards and 0.36 Å sideways from a site of Te, with 2 Mo at 2.56 and 3.07 Å and 1 Pt at 2.70 Å. One Mo lies in the sheet's middle plane, in a hollow, with 2 Mo at 2.66 Å and 7 Te at 2.70 (×4), 2.92 (×2) and 3.07 Å. One Pt lies 0.51 Å sideways from a site of Mo, with 5 Te at 2.62 (×4) and 2.70 Å and 2 Mo at 3.08 and 3.23 Å. A site of Te is empty. A site of Mo is empty, and around it Te–Te is 3.59, 3.61 and 3.92 (×2) Å, against 3.51 and 3.57 Å in the perfect sheet. Of the host's atoms, these have drawn together: Mo–Mo from 3.51 to 3.10 Å.", "Bader_charges_e": ["Te -0.18", "Mo +0.66", "Pt -0.59"], "one_electron_levels_in_the_gap_eV": {"HSE06": ["0.74: empty, 64% on Mo, 34% on Te", "1.00: empty, 67% on Mo, 28% on Te", "1.36 (×2): empty, 62% on Mo, 35% on Te", "1.48 (×2): empty, 66% on Mo, 32% on Te"], "r²SCAN+rVV10 with spin–orbit coupling": ["0.31 (×2): empty", "0.53 (×2): empty", "0.80 (×2): empty", "0.90 (×2): empty", "0.96 (×4): empty"]}, "charge_correction_eV": 2.53, "nearest_atoms": ["Te 0.58 0.13 0.00", "Mo -2.11 1.62 0.00", "Pt 0.66 -2.56 0.00", "Mo 2.90 1.21 0.00", "Te 2.60 -2.98 -1.71", "Te 2.60 -2.98 1.71", "Te -1.07 -3.22 1.84", "Te -1.07 -3.22 -1.84", "Mo -2.42 4.26 0.00", "Mo -4.57 0.63 0.00", "Te -0.72 3.08 1.80", "Te -0.72 3.08 -1.80", "Te -2.73 -0.29 1.80", "Te -2.73 -0.29 -1.80", "Te -4.16 2.84 1.68", "Te -4.16 2.84 -1.68", "Mo -0.95 -5.19 0.00", "Mo 2.66 -5.10 0.00", "Mo -2.83 -2.32 0.00", "Te 4.37 0.00 1.87", "Te 4.37 0.00 -1.87", "Mo 4.47 -1.92 0.00", "Te 2.69 3.04 1.91", "Te 2.69 3.04 -1.91", "Mo 1.10 4.07 0.00", "Te 0.88 -6.15 1.77", "Te 0.88 -6.15 -1.77"], "next_states_found": [{"higher_by_eV": {"HSE06": 0.38}, "net_spin_μB": 2, "structure": "One Te lies 1.79 Å inwards and 0.11 Å sideways from a site of Te, with 2 Mo at 2.55 and 2.59 Å and 1 Pt at 2.62 Å. One Pt lies 0.70 Å sideways from a site of Mo, with 5 Te at 2.61 Å and 2 Mo at 3.01 Å. A site of Te is empty, and around it Mo–Mo is 4.36 Å, against 3.51 Å in the perfect sheet. Of the host's atoms, these have drawn together: Mo–Mo from 3.51 to 3.00 Å, Mo–Mo from 3.51 to 3.07 Å and Mo–Mo from 3.51 to 3.13 Å. Its moments are opposed (a broken-symmetry state), so this isn't a true gap between multiplets."}]}, {"charge": 1, "method": "HSE06", "net_spin_μB": 1, "structure": "One Te lies in the sheet's middle plane, bridging two atoms, with 2 Mo at 2.55 and 3.03 Å and 1 Pt at 2.69 Å. One Mo lies in the sheet's middle plane, in a hollow, with 2 Mo at 2.66 Å and 7 Te at 2.70 (×4), 2.92 (×2) and 3.03 Å. One Pt lies 0.54 Å sideways from a site of Mo, with 5 Te at 2.60 (×2), 2.63 (×2) and 2.69 Å and 3 Mo at 3.07, 3.23 and 3.45 Å. A site of Te is empty. A site of Te is empty. A site of Mo is empty, and around it Te–Te is 3.59, 3.61 and 3.92 (×2) Å, against 3.51 and 3.57 Å in the perfect sheet.", "largest_moments_μB": ["Mo 0.66", "Mo 0.26", "Mo 0.23", "Mo -0.12", "Mo -0.09", "Mo 0.08", "Te -0.06"], "Bader_charges_e": ["Te -0.18", "Mo +0.66", "Pt -0.60"], "one_electron_levels_in_the_gap_eV": {"HSE06": ["0.17: up, filled, 66% on Mo, 32% on Te", "1.03: up, empty, 66% on Mo, 29% on Te, 5% on Pt", "1.39 (×2): up, empty, 62% on Mo, 35% on Te", "1.52: up, empty, 53% on Mo, 46% on Te", "1.01: down, empty, 71% on Mo, 26% on Te", "1.05: down, empty, 64% on Mo, 31% on Te, 5% on Pt", "1.41: down, empty, 65% on Mo, 31% on Te", "1.45: down, empty, 68% on Mo, 32% on Te", "1.50: down, empty, 70% on Mo, 26% on Te, 5% on Pt"], "r²SCAN+rVV10 with spin–orbit coupling": ["0.11: filled", "0.53: empty", "0.57 (×2): empty", "0.84: empty", "0.87: empty", "0.92 (×2): empty", "0.98 (×2): empty", "1.01: empty"]}, "charge_correction_eV": 0.65, "nearest_atoms": ["Te 0.54 0.12 0.00", "Mo -2.10 1.62 0.00", "Pt 0.63 -2.56 0.00", "Mo 2.86 1.19 0.00", "Te 2.59 -2.96 1.71", "Te 2.59 -2.96 -1.71", "Te -1.07 -3.23 1.85", "Te -1.07 -3.23 -1.85", "Mo -4.56 0.63 0.00", "Mo -2.41 4.26 0.00", "Te -0.71 3.07 -1.79", "Te -0.71 3.07 1.79", "Te -2.72 -0.30 1.80", "Te -2.72 -0.30 -1.80", "Te -4.15 2.84 -1.68", "Te -4.15 2.84 1.68", "Mo -0.95 -5.20 0.00", "Mo 2.65 -5.08 0.00", "Mo -2.81 -2.33 0.00", "Te 4.41 0.03 1.84", "Te 4.41 0.03 -1.84", "Mo 4.46 -1.93 0.00", "Te 2.73 3.07 1.88", "Te 2.73 3.07 -1.88", "Mo 1.09 4.06 0.00", "Te 0.88 -6.14 1.77", "Te 0.88 -6.14 -1.77"], "next_states_found": [{"higher_by_eV": {"HSE06": 0.15}, "net_spin_μB": 3, "structure": "One Te lies 1.79 Å inwards and 0.13 Å sideways from a site of Te, with 2 Mo at 2.57 Å and 1 Pt at 2.61 Å. One Pt lies 0.72 Å sideways from a site of Mo, with 5 Te at 2.61 Å and 2 Mo at 3.00 Å. A site of Te is empty, and around it Mo–Mo is 4.35 Å, against 3.51 Å in the perfect sheet. Of the host's atoms, these have drawn together: Mo–Mo from 3.51 to 3.13 Å (×2) and Mo–Mo from 3.51 to 3.16 Å (×2). Its moments are opposed (a broken-symmetry state), so this isn't a true gap between multiplets."}, {"higher_by_eV": {"HSE06": 0.22}, "net_spin_μB": 1, "structure": "One Te lies 1.79 Å inwards and 0.11 Å sideways from a site of Te, with 2 Mo at 2.57 Å and 1 Pt at 2.62 Å. One Pt lies 0.70 Å sideways from a site of Mo, with 5 Te at 2.61 Å and 2 Mo at 3.01 Å. A site of Te is empty, and around it Mo–Mo is 4.39 Å, against 3.51 Å in the perfect sheet. Of the host's atoms, these have drawn together: Mo–Mo from 3.51 to 3.13 Å (×2), Mo–Mo from 3.51 to 3.15 Å and Mo–Mo from 3.51 to 3.16 Å. Its moments are opposed (a broken-symmetry state), so this isn't a true gap between multiplets."}]}, {"charge": 0, "method": "HSE06", "net_spin_μB": 2, "structure": "One Te lies in the sheet's middle plane, bridging two atoms, with 2 Mo at 2.55 and 3.06 Å and 1 Pt at 2.71 Å. One Mo lies in the sheet's middle plane, in a hollow, with 2 Mo at 2.66 Å and 7 Te at 2.69 (×4), 2.92 (×2) and 3.06 Å. One Pt lies 0.54 Å sideways from a site of Mo, with 5 Te at 2.61 (×4) and 2.71 Å and 2 Mo at 3.10 and 3.12 Å. A site of Te is empty. A site of Te is empty. A site of Mo is empty, and around it Te–Te is 3.56, 3.61 and 3.92 (×2) Å, against 3.51 and 3.57 Å in the perfect sheet.", "largest_moments_μB": ["Mo 0.86", "Mo 0.85", "Mo 0.23", "Mo -0.22", "Mo 0.21", "Mo 0.16", "Mo -0.13"], "Bader_charges_e": ["Te -0.19", "Mo +0.67", "Pt -0.57"], "one_electron_levels_in_the_gap_eV": {"HSE06": ["0.18: up, filled, 65% on Mo, 31% on Te", "0.25: up, filled, 66% on Mo, 32% on Te", "1.37: up, empty, 62% on Mo, 32% on Te, 6% on Pt", "1.42 (×2): up, empty, 64% on Mo, 34% on Te", "0.08: down, filled, 66% on Mo, 33% on Te", "1.11: down, empty, 70% on Mo, 27% on Te", "1.33: down, empty, 67% on Mo, 29% on Te", "1.46: down, empty, 61% on Mo, 33% on Te, 6% on Pt", "1.53: down, empty, 68% on Mo, 32% on Te"], "r²SCAN+rVV10 with spin–orbit coupling": ["0.01: filled", "0.14: filled", "0.26: filled", "0.61: empty", "0.86: empty", "0.90: empty", "0.95 (×3): empty", "0.99: empty"]}, "nearest_atoms": ["Te 0.51 0.10 0.00", "Mo -2.14 1.62 0.00", "Pt 0.77 -2.60 0.00", "Mo 2.81 1.21 0.00", "Te 2.66 -2.98 1.75", "Te 2.66 -2.98 -1.75", "Te -1.07 -3.13 1.78", "Te -1.07 -3.13 -1.78", "Mo -2.43 4.26 0.00", "Mo -4.61 0.67 0.00", "Te -2.78 -0.27 1.80", "Te -2.78 -0.27 -1.80", "Te -0.72 3.07 1.78", "Te -0.72 3.07 -1.78", "Te -4.18 2.86 1.68", "Te -4.18 2.86 -1.68", "Mo -0.99 -5.16 0.00", "Mo 2.67 -5.07 0.00", "Te 4.39 0.03 1.82", "Te 4.39 0.03 -1.82", "Mo 4.49 -1.95 0.00", "Te 2.72 3.09 1.88", "Te 2.72 3.09 -1.88", "Mo 1.09 4.09 0.00", "Mo -2.96 -2.30 0.00", "Te 0.87 -6.09 1.76", "Te 0.87 -6.09 -1.76"], "next_states_found": [{"higher_by_eV": {"HSE06": 0.02}, "net_spin_μB": 0, "structure": "One Te lies in the sheet's middle plane, bridging two atoms, with 2 Mo at 2.55 and 3.06 Å and 1 Pt at 2.70 Å. One Mo lies in the sheet's middle plane, in a hollow, with 2 Mo at 2.66 Å and 7 Te at 2.69 (×4), 2.92 (×2) and 3.06 Å. One Pt lies 0.53 Å sideways from a site of Mo, with 5 Te at 2.60 (×4) and 2.70 Å and 2 Mo at 3.10 and 3.12 Å. A site of Te is empty. A site of Te is empty. A site of Mo is empty, and around it Te–Te is 3.55, 3.61 and 3.92 (×2) Å, against 3.51 and 3.57 Å in the perfect sheet. Its moments are opposed (a broken-symmetry state), so this isn't a true gap between multiplets."}, {"higher_by_eV": {"HSE06": 0.11}, "net_spin_μB": 2, "structure": "One Te lies 1.79 Å inwards and 0.16 Å sideways from a site of Te, with 2 Mo at 2.56 and 2.58 Å and 1 Pt at 2.61 Å. One Pt lies 0.74 Å sideways from a site of Mo, with 5 Te at 2.61 Å and 2 Mo at 2.98 and 3.01 Å. A site of Te is empty, and around it Mo–Mo is 4.29 Å, against 3.51 Å in the perfect sheet. Of the host's atoms, these have drawn together: Mo–Mo from 3.51 to 3.15 Å (×2). Its moments are opposed (a broken-symmetry state), so this isn't a true gap between multiplets."}]}, {"charge": -1, "method": "HSE06", "net_spin_μB": 1, "structure": "One Te lies 1.79 Å inwards and 0.19 Å sideways from a site of Te, with 2 Mo at 2.58 Å and 1 Pt at 2.61 Å. One Pt lies 0.77 Å sideways from a site of Mo, with 5 Te at 2.60 Å and 2 Mo at 2.99 Å. A site of Te is empty, and around it Mo–Mo is 4.24 Å, against 3.51 Å in the perfect sheet. Of the host's atoms, these have drawn together: Mo–Mo from 3.51 to 3.16 Å.", "largest_moments_μB": ["Mo 1.32", "Mo 1.31", "Mo -0.69", "Mo -0.69", "Mo -0.28", "Mo -0.16", "Mo -0.16"], "Bader_charges_e": ["Te -0.17", "Pt -0.61"], "one_electron_levels_in_the_gap_eV": {"HSE06": ["0.18: up, filled, 63% on Mo, 36% on Te", "0.23: up, filled, 66% on Mo, 31% on Te", "1.30: up, empty, 61% on Mo, 31% on Te, 8% on Pt", "1.43: up, empty, 64% on Mo, 36% on Te", "0.15: down, filled, 72% on Mo, 27% on Te", "0.26: down, filled, 67% on Mo, 32% on Te", "1.37: down, empty, 57% on Mo, 35% on Te, 8% on Pt", "1.55: down, empty, 58% on Mo, 41% on Te"], "r²SCAN+rVV10 with spin–orbit coupling": ["0.17 (×3): filled", "0.27: filled", "0.85: empty", "0.93 (×2): empty", "0.98: empty"]}, "charge_correction_eV": 0.61, "nearest_atoms": ["Te 0.00 0.56 0.00", "Pt 0.00 -2.05 0.00", "Mo 2.12 2.02 0.00", "Mo -2.12 2.02 0.00", "Te 1.91 -2.30 1.75", "Te 1.91 -2.30 -1.75", "Te -1.91 -2.31 1.75", "Te -1.91 -2.31 -1.75", "Mo -1.89 -4.37 0.00", "Mo 1.89 -4.37 0.00", "Te 1.77 3.83 -1.89", "Te 1.77 3.83 1.89", "Te -1.76 3.84 -1.89", "Te -1.76 3.84 1.90", "Te -3.59 0.72 -1.84", "Te -3.59 0.71 1.84", "Te 3.60 0.72 1.84", "Te 3.59 0.72 -1.84", "Te 0.00 -5.32 1.74", "Te 0.00 -5.32 -1.75", "Mo 3.74 -1.29 0.00", "Mo -3.74 -1.29 0.00", "Mo 0.00 4.64 0.00"], "next_states_found": [{"higher_by_eV": {"HSE06": 0.02}, "net_spin_μB": 3, "structure": "One Te lies 1.78 Å inwards and 0.16 Å sideways from a site of Te, with 2 Mo at 2.56 and 2.59 Å and 1 Pt at 2.62 Å. One Pt lies 0.76 Å sideways from a site of Mo, with 5 Te at 2.60 (×4) and 2.62 Å and 2 Mo at 3.00 Å. A site of Te is empty, and around it Mo–Mo is 4.19 Å, against 3.51 Å in the perfect sheet. Of the host's atoms, these have drawn together: Mo–Mo from 3.51 to 3.06 Å. Its moments are opposed (a broken-symmetry state), so this isn't a true gap between multiplets."}, {"higher_by_eV": {"HSE06": 0.08}, "net_spin_μB": 1, "structure": "One Te lies 1.79 Å inwards and 0.37 Å sideways from a site of Te, with 2 Mo at 2.56 and 3.07 Å and 1 Pt at 2.70 Å. One Mo lies in the sheet's middle plane, in a hollow, with 2 Mo at 2.66 Å and 7 Te at 2.69 (×4), 2.92 (×2) and 3.07 Å. One Pt lies 0.56 Å sideways from a site of Mo, with 5 Te at 2.60 (×4) and 2.70 Å and 2 Mo at 3.09 and 3.13 Å. A site of Te is empty. A site of Mo is empty, and around it Te–Te is 3.54, 3.60 and 3.92 (×2) Å, against 3.51 and 3.57 Å in the perfect sheet. Its moments are opposed (a broken-symmetry state), so this isn't a true gap between multiplets."}]}, {"charge": -2, "method": "HSE06", "net_spin_μB": 0, "structure": "One Te lies 1.79 Å inwards and 0.15 Å sideways from a site of Te, with 2 Mo at 2.60 Å and 1 Pt at 2.64 Å. One Pt lies 0.76 Å sideways from a site of Mo, with 5 Te at 2.60 (×4) and 2.64 Å and 2 Mo at 2.99 Å. A site of Te is empty, and around it Mo–Mo is 4.33 Å, against 3.51 Å in the perfect sheet. Of the host's atoms, these have drawn together: Mo–Mo from 3.51 to 3.14 Å (×2).", "largest_moments_μB": ["Mo 1.40", "Mo -1.40", "Mo -0.68", "Mo 0.68", "Mo -0.14", "Mo 0.14", "Mo -0.08"], "Bader_charges_e": ["Te -0.26", "Pt -0.59"], "one_electron_levels_in_the_gap_eV": {"HSE06": ["0.26: up, filled, 67% on Mo, 31% on Te", "0.34: up, filled, 67% on Mo, 31% on Te", "0.42: up, filled, 54% on Mo, 44% on Te", "1.47: up, empty, 59% on Mo, 35% on Te, 7% on Pt", "0.26: down, filled, 67% on Mo, 31% on Te", "0.34: down, filled, 67% on Mo, 31% on Te", "0.42: down, filled, 54% on Mo, 44% on Te", "1.46: down, empty, 59% on Mo, 35% on Te, 7% on Pt"], "r²SCAN+rVV10 with spin–orbit coupling": ["0.27 (×2): filled", "0.30 (×2): filled", "0.45 (×2): filled", "0.99 (×2): empty"]}, "charge_correction_eV": 2.54, "nearest_atoms": ["Te 0.00 0.59 0.00", "Pt 0.00 -2.05 0.00", "Te 1.90 -2.30 1.75", "Te 1.90 -2.30 -1.75", "Te -1.90 -2.30 1.75", "Te -1.90 -2.30 -1.75", "Mo 2.17 2.03 0.00", "Mo -2.17 2.02 0.00", "Mo 1.89 -4.37 0.00", "Mo -1.89 -4.37 0.00", "Te -1.76 3.82 1.89", "Te -1.76 3.82 -1.90", "Te 1.76 3.82 1.89", "Te 1.76 3.82 -1.90", "Te 3.60 0.70 1.84", "Te 3.60 0.70 -1.85", "Te -3.60 0.70 1.84", "Te -3.61 0.70 -1.85", "Te 0.00 -5.32 1.74", "Te 0.00 -5.32 -1.74", "Mo 3.74 -1.31 0.00", "Mo -3.74 -1.30 0.00", "Mo 0.00 4.64 0.00"], "next_states_found": [{"higher_by_eV": {"HSE06": 0.04}, "net_spin_μB": 2, "structure": "One Te lies 1.79 Å inwards and 0.14 Å sideways from a site of Te, with 2 Mo at 2.59 Å and 1 Pt at 2.62 Å. One Pt lies 0.73 Å sideways from a site of Mo, with 5 Te at 2.60 (×4) and 2.62 Å and 2 Mo at 2.99 Å. A site of Te is empty, and around it Mo–Mo is 4.51 Å, against 3.51 Å in the perfect sheet. Of the host's atoms, these have drawn together: Mo–Mo from 3.51 to 3.11 Å and Mo–Mo from 3.51 to 3.15 Å. Its moments are opposed (a broken-symmetry state), so this isn't a true gap between multiplets."}, {"higher_by_eV": {"HSE06": 0.17}, "net_spin_μB": 2, "structure": "One Te lies 1.78 Å inwards and 0.16 Å sideways from a site of Te, with 2 Mo at 2.58 Å and 1 Pt at 2.66 Å. One Pt lies 0.79 Å sideways from a site of Mo, with 5 Te at 2.60 (×4) and 2.66 Å and 2 Mo at 2.98 Å. A site of Te is empty, and around it Mo–Mo is 4.22 Å, against 3.51 Å in the perfect sheet. Of the host's atoms, these have drawn together: Mo–Mo from 3.51 to 3.13 Å (×2). Its moments are opposed (a broken-symmetry state), so this isn't a true gap between multiplets."}]}], "lowest_neutral_shapes_of_the_search": [{"method": "r²SCAN+rVV10, roughly, in the small cell", "above_the_lowest_eV": 0.0, "net_spin_μB": 2, "structure": "One Te lies 1.79 Å inwards and 0.12 Å sideways from a site of Te, with 2 Mo at 2.55 and 2.61 Å and 1 Pt at 2.63 Å. One Pt lies 0.71 Å sideways from a site of Mo, with 5 Te at 2.62 (×4) and 2.63 Å and 2 Mo at 2.96 and 3.05 Å. A site of Te is empty, and around it Mo–Mo is 4.37 Å, against 3.54 Å in the perfect sheet. Of the host's atoms, these have drawn together: Mo–Mo from 3.54 to 3.08 Å and Mo–Mo from 3.54 to 3.17 Å."}, {"method": "r²SCAN+rVV10, roughly, in the small cell", "above_the_lowest_eV": 0.01, "net_spin_μB": 0, "structure": "One Te lies 1.79 Å inwards and 0.32 Å sideways from a site of Te, with 2 Mo at 2.55 and 3.16 Å and 1 Pt at 2.68 Å. One Mo lies in the sheet's middle plane, in a hollow, with 2 Mo at 2.64 and 2.67 Å and 7 Te at 2.69 (×2), 2.71 (×2), 2.96 (×2) and 3.16 Å. One Pt lies 0.55 Å sideways from a site of Mo, with 5 Te at 2.61 (×2), 2.63 (×2) and 2.68 Å and 2 Mo at 3.04 and 3.19 Å. A site of Te is empty. A site of Mo is empty, and around it Te–Te is 3.63, 3.70 and 3.86 (×2) Å, against 3.54 and 3.59 Å in the perfect sheet. Of the host's atoms, these have drawn together: Mo–Mo from 3.54 to 3.16 Å."}, {"method": "r²SCAN+rVV10, roughly, in the small cell", "above_the_lowest_eV": 0.36, "net_spin_μB": 0, "structure": "One Te lies 1.79 Å inwards from a site of Te, with 2 Mo at 2.52 and 2.54 Å and 1 Pt at 2.62 Å. One Pt lies 0.61 Å sideways from a site of Mo, with 5 Te at 2.60 (×2), 2.62 and 2.65 (×2) Å and 3 Mo at 2.96 and 3.23 (×2) Å. A site of Te is empty, and around it Mo–Mo is 4.42 Å, against 3.54 Å in the perfect sheet. Of the host's atoms, these have drawn together: Mo–Mo from 3.54 to 3.12 Å and Mo–Mo from 3.54 to 3.15 Å."}, {"method": "r²SCAN+rVV10, roughly, in the small cell", "above_the_lowest_eV": 0.4, "net_spin_μB": 0, "structure": "One Pt lies 0.15 Å along the normal and 0.75 Å sideways from a site of Mo, with 5 Te at 2.61 (×3), 2.62 and 2.78 Å and 2 Mo at 2.97 and 3.01 Å. A site of Te is empty, and around it Mo–Mo is 3.74 Å, against 3.54 Å in the perfect sheet. The two sites are 2.72 Å apart."}], "run_times": ["r²SCAN+rVV10 single point in our DFT code (36 atoms): 14 s on 4 vCPUs (AMD EPYC).", "r²SCAN+rVV10 rough relaxations of the search, up to eight in turn, in our DFT code, 26 runs (35 atoms): 63 to 1,390 s each on 4 vCPUs (AMD EPYC 9755).", "relaxations with a learned potential, and not DFT (35 atoms): 6 s on one shared H100.", "r²SCAN+rVV10 single point in our DFT code, 7 runs (107 to 108 atoms): 46 to 417 s each on 16 vCPUs (AMD EPYC, AMD EPYC 9755).", "r²SCAN+rVV10 relaxation in our DFT code, 24 runs (107 atoms): 183 to 1,557 s each on 16 vCPUs (AMD EPYC 9755, Intel Xeon 6975P-C, Intel Xeon Platinum 8259CL, Intel Xeon Platinum 8488C).", "HSE06 single point in our DFT code (108 atoms): 14 s on one H100.", "HSE06 relaxation in our DFT code, 25 runs (107 atoms): 15 to 44 s each on one H100.", "HSE06 search for a lower electronic state in our DFT code, 6 runs (107 atoms): 52 to 89 s each on one H100.", "r²SCAN+rVV10 search for a lower electronic state in our DFT code, in which at least one calculation stopped for want of memory, 3 runs (107 atoms): 604 to 783 s each on 16 vCPUs (AMD EPYC 9755).", "r²SCAN+rVV10 search for a lower electronic state in our DFT code, 3 runs (107 atoms): 40 to 55 s each on one H100.", "screened hybrid single point in our DFT code (108 atoms): 43 s on one H200.", "screened hybrid single point with a search for a lower electronic state in our DFT code, 5 runs (107 atoms): 76 to 205 s each on one H100.", "rev-vdW-DF2 single point in our DFT code (108 atoms): 26 s on 16 vCPUs (AMD EPYC).", "rev-vdW-DF2 relaxation with a search for a lower electronic state in our DFT code, 5 runs (107 atoms): 206 to 564 s each on 16 vCPUs (AMD EPYC 9755).", "r²SCAN+rVV10 spin–orbit single point in our DFT code (108 atoms): 17 s on one H100.", "r²SCAN+rVV10 spin–orbit single point with a search for a lower electronic state in our DFT code, 5 runs (107 atoms): 45 to 95 s each on one H100.", "r²SCAN+rVV10 search for a lower electronic state in our DFT code, 5 runs (107 atoms): 1,082 to 1,370 s each on 16 vCPUs (AMD EPYC 9755)."]}